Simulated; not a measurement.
{"fragment": "CHOH", "formula": "CH2O", "covered_by": "(Cp)*, 3 in the cell, or 1.8 a nm²", "abbreviations": {"Cp": "cyclopentadienyl, C5H5"}, "face": "Ru(10-15)", "about": "Part of a network of reactions for the thermal atomic layer deposition of Ru on itself. The slab was cut from the crystal at rev-vdW-DF2's lattice (a = 2.711, c = 4.276 Å), and is 7.2 Å thick, with its lowest 50% of atoms held. It has narrow (0001) terraces, between steps of both close-packed sorts. In rev-vdW-DF2's tests of this slab with Cl, CO and an adatom, a finer k-mesh than the energies' moved an energy of adsorption by up to 0.01 eV (0.6%), a wider cell (where the site was the same) by 0.01 eV (0.6%), and more held layers by 0.13 eV (7.0%), where the percentages are of those energies' mean size.", "method": "Plane-wave PAW DFT in our DFT code. rev-vdW-DF2 made the structures and vibrations, from starts that learned potentials proposed, and r²SCAN+rVV10, optB88-vdW and RPBE are single points on those structures. optB88-vdW is close kin to rev-vdW-DF2, so their agreement shows little. RPBE has no dispersion, so it binds large fragments too weakly, to the slab and to each other. A star marks what is adsorbed. Energies are electronic, with no zero-point energy unless they say so. PET-MAD ran with D3 dispersion. The slab is Ru100, with its lowest 50 atoms held, in a cell of 1.69 nm² by 22.5 Å, with a dipole correction. Its k-mesh is 2×2 shifted for structures and 2×2 shifted for energies, which are extrapolated from a Gaussian smearing of 0.2 eV. Each energy had a search for lower electronic states. rev-vdW-DF2's also tested for a magnet, and the other methods have spin only where it found one. In a bond or a structure the slab's atoms are marked (s) and the layer's (l), and z is from the slab's highest atom under the layer alone. Atoms count as bonded within 1.22 times the sum of their covalent radii plus 0.1 Å, and hollows of different stacking aren't told apart. Wavenumbers are with the slab held still, so by the reduced mass the stretch of a bond to one of its atoms is too low, by up to about half where that atom is much the lighter. The layer is held still too, so the stretch of a heavy atom's bond to one of its light atoms can be several times too low. The layer's copies are spectators, and whatever the equation names is added to them. Every structure has that same count, which stay whole on the slab but are arranged anew, and its energy is taken against the layer alone, as its own search arranged it, which needn't be the lowest way. What is added can squeeze the spectators into the rest of a small cell, which can cost more than on a wide face at this coverage. Only a metal atom that is added, bare or in a complex, may bond to spectators, and not if one of its ligands is their like. Any other bond to one counts as another species, and so as another step. Whether such a layer would form, or last at a process's temperature, isn't tested here.", "the_layer_alone_in_rev-vdW-DF2": {"copies_by_their_bonds": {"C to 1 Ru (×4); C to 2 Ru": 2, "C to 1 Ru (×5)": 1}}, "known_errors": ["Against 9 binding energies of H, O and small molecules on Ru, Rh and Ir, derived from measurements, the mean absolute error was 0.33 eV (29% of the mean size) in rev-vdW-DF2, 0.49 (43%) in r²SCAN+rVV10, 0.33 (29%) in optB88-vdW and 0.29 (25%) in RPBE. In rev-vdW-DF2, all of them were too strong. RPBE's error is mostly that of NH₃ and two alkanes, which it binds too weakly or not at all. In rev-vdW-DF2, 7 differences between them of over 0.2 eV (0.61 on average) were 25% off, and 100% had the right sign. So rev-vdW-DF2 missed our pass mark (0.2 eV and 25%, with differences under 50% off and 85% right in sign). Trends between faces are barely tested. No measured case had a halogen, a precursor or a large ligand, or was on Mo or a compound.", "That check is of clean faces. Among spectators only two values were checked, water's binding among O on Ru and CO's barrier to burning among O on Rh (with 0.44 of a layer, against the measured 0.5), and the mean absolute error was 0.18 eV (20% of the mean size) in rev-vdW-DF2, 0.33 (37%) in r²SCAN+rVV10, 0.18 (21%) in optB88-vdW and 0.27 (30%) in RPBE. These are too few for a pass.", "A lower arrangement may exist. A fragment that is no step's reactant has seldom had such a start.", "Of 161 random states and tops on covered faces, a search twice as long from another seed found one lower by over 0.1 eV for 29 (18%), by 1.12 eV at most, and only a higher one for 25. It found one for 1 of the 2 that had none.", "In 14 random cases with no spin in the narrower cells, VASP's r²SCAN+rVV10 gave the saddles' heights over their two ends within 0.008 eV of this program's on average (1.0% of their mean size), and 0.04 eV at worst."], "search": "The learned potential PET-MAD relaxed 66 starts, and then 32 changes to the lowest. Some were set aside, as it bonded to a spectator (1 start). Another learned potential relaxed the lowest again. DFT relaxed 4 of the proposed structures.", "reaction": "CH4(g) + H2O(g) → CHOH* + 2 H2(g)", "its_energy_eV": {"covered": {"rev-vdW-DF2": 0.79, "r²SCAN+rVV10": 0.86, "optB88-vdW": 0.78, "RPBE": 1.48, "range": "0.70 eV, 72% of their mean size (0.08 eV without RPBE)", "signs": "agree"}, "clean": {"rev-vdW-DF2": 0.85, "r²SCAN+rVV10": 0.91, "optB88-vdW": 0.85, "RPBE": 1.5}}, "rise_from_the_clean_face_eV": {"rev-vdW-DF2": -0.06, "r²SCAN+rVV10": -0.05, "optB88-vdW": -0.08, "RPBE": -0.03, "range": "0.05 eV, of values near zero (0.03 eV without RPBE)", "signs": "too near zero to tell"}, "in_rev-vdW-DF2": {"bonded": "C to 2 Ru", "bonded_on_the_clean_face": "C to 2 Ru", "bonds_to_the_slab_Å": {"C1–Ru(s)": [2.05, 2.05]}, "own_bonds_Å": {"C1–H2": 1.11, "C1–O3": 1.39, "O3–H4": 0.99}, "bader_charge_e": -0.33, "bader_charges_e": {"C1": 0.15, "H2": 0.04, "O3": -1.06, "H4": 0.53}, "work_function_eV": {"the_layer_alone": 3.99, "with_it": 4.09}, "wavenumbers_cm-1": "89 110 230 389 465 483 715 994 1108 1311 2919 3281", "to_the_nearest_spectators_Å": ["O3–H(l) 3.02", "H4–H(l) 3.41", "C1–H(l) 3.68"], "structure_Å": "C1 0.00 0.00 1.48; H2 0.63 0.37 2.31; O3 -1.12 -0.63 2.03; H4 -1.66 -0.97 1.27; Ru(s) -0.40 1.41 0.05; Ru(s) 0.95 -1.11 0.04; H(l) -3.44 1.24 1.53; H(l) -1.85 -4.24 2.18; H(l) 2.57 -2.44 2.46"}, "notes": ["Some of the clean face's values are from a cell of another width."], "run_times": ["a search for a fragment's layers with the learned potential PET-MAD (200 atoms): 5,025 s on 16 vCPUs (AMD EPYC).", "anneals by molecular dynamics, and relaxations with a learned potential, and not DFT (130 atoms): 131 s on one shared H100.", "relaxations with a learned potential, and not DFT, 2 runs (130 to 134 atoms): 1 to 2 s each on one shared H100.", "rev-vdW-DF2 relaxation of a slab in our DFT code, 8 runs (130 to 134 atoms): 579 to 1,435 s each on 16 vCPUs (AMD EPYC, Intel Xeon).", "rev-vdW-DF2 single point on a slab in our DFT code, with a search for lower electronic states, 4 runs (130 to 134 atoms): 76 to 840 s each on 16 vCPUs (AMD EPYC).", "a search for a fragment's poses with the learned potential PET-MAD (104 atoms): 361 s on 16 vCPUs (Intel Xeon).", "a search for a fragment's poses among spectators with the learned potential PET-MAD (134 atoms): 920 s on 16 vCPUs (Intel Xeon).", "r²SCAN+rVV10 single point on a slab in our DFT code, with a search for lower electronic states, 2 runs (130 to 134 atoms): 557 to 1,019 s each on 16 vCPUs (Intel Xeon).", "optB88-vdW single point on a slab in our DFT code, with a search for lower electronic states, 2 runs (130 to 134 atoms): 95 to 98 s each on 16 vCPUs (AMD EPYC, Intel Xeon).", "RPBE single point on a slab in our DFT code, with a search for lower electronic states, 2 runs (130 to 134 atoms): 100 to 128 s each on 16 vCPUs (Intel Xeon).", "rev-vdW-DF2 force constants of an adsorbate by finite differences in our DFT code (134 atoms): 1,599 s on 16 vCPUs (Intel Xeon)."]}